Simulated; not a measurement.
{"formula": "AgCN4H4", "space_group": "P-1", "property": "Seebeck coefficient against doping and temperature", "of": {"carriers": "electrons"}, "method": {"name": "Boltzmann equation at a constant relaxation time, on r²SCAN's bands with spin–orbit coupling and without rVV10", "program": "The DFT code and BoltzTraP2 26.3.1", "known_error": "In our only tests with gaps over 1 eV in r²SCAN, on three oxides and TiCoSb, whose gaps reach 2.2 eV, it fell short of all 14 measured coefficients, typically by a third."}, "notes": ["BoltzTraP2 interpolated the bands from 395 k-points that symmetry leaves distinct, and misses further points near the edges by about 1 meV.", "Each mass is that of one parabolic band with as many electrons and the same conductivity or Seebeck coefficient.", "The values without an axis are for grains of all orientations side by side. In so low a symmetry the axes are the conductivity's principal ones, which are found anew at each doping and temperature.", "While one sign of carrier conducts, the coefficient depends on how the relaxation time changes with energy, and not on its length. The second set of values has scattering in proportion to the density of states, which in doped crystals missed measurements by more, nearly always falling short, and sometimes had the wrong sign.", "Doping only moves the Fermi level in the static crystal's bands, which is crude at 10²¹ per cm³. Phonon drag and polarons are left out, and whether the crystal can be so doped or so heated isn't calculated.", "The remaining notes are on the crystal's structure and ground state.", "r²SCAN makes azides too stable beside N₂. So an azide can seem stable though the real one would release energy by giving off N₂.", "The gap in r²SCAN+rVV10 is typically 20 to 30% too narrow, by our tests."], "caution": "Some of these results are doubtful; see the notes after them.", "structure": {"cell": {"a": 5.626, "b": 5.937, "c": 6.31, "alpha": 67.57, "beta": 73.72, "gamma": 86.89}, "sites": [["Ag", "2i", 0.0712, 0.0669, 0.2413], ["C", "2i", 0.3853, 0.5728, -0.0003], ["N", "2i", 0.1774, 0.4392, 0.2069], ["N", "2i", 0.2057, 0.1759, 0.7732], ["N", "2i", 0.3639, 0.788, 0.4105], ["N", "2i", 0.4222, 0.1913, 0.679], ["H", "2i", 0.0248, 0.5406, 0.2036], ["H", "2i", 0.2163, 0.4263, 0.3593], ["H", "2i", 0.3322, 0.6063, 0.8366], ["H", "2i", 0.4268, 0.7516, -0.0008]], "relaxed_in": "r²SCAN+rVV10", "starting_structure": "a measured one from the Crystallography Open Database"}, "values": {"net_doping_per_cm3": [1e+18, 1e+19, 1e+20, 1e+21], "seebeck_coefficient_microvolt_per_K": {"300 K": [-586, -389, -204, -88], "600 K": [-702, -504, -310, -140], "900 K": [-752, -554, -357, -167]}, "seebeck_coefficient_with_scattering_by_density_of_states_microvolt_per_K": {"300 K": [-517, -320, -136, -4], "600 K": [-616, -418, -224, -61], "900 K": [-680, -482, -286, -107]}, "seebeck_coefficient_by_axis_microvolt_per_K": {"best conducting": {"300 K": [-585, -388, -202, -85], "600 K": [-698, -500, -306, -135], "900 K": [-748, -549, -352, -162]}, "second": {"300 K": [-588, -391, -205, -83], "600 K": [-698, -500, -305, -134], "900 K": [-747, -549, -352, -163]}, "third": {"300 K": [-592, -396, -215, -141], "600 K": [-753, -555, -362, -187], "900 K": [-796, -598, -400, -202]}}, "conductivity_over_relaxation_time_1e18_per_ohm_m_s": {"300 K": [0.019, 0.19, 1.8, 13], "600 K": [0.014, 0.14, 1.3, 11], "900 K": [0.01, 0.1, 1.0, 8.7]}, "conductivity_over_relaxation_time_by_axis_1e18_per_ohm_m_s": {"best conducting": {"300 K": [0.036, 0.36, 3.4, 24], "600 K": [0.026, 0.26, 2.5, 20], "900 K": [0.019, 0.19, 1.9, 16]}, "second": {"300 K": [0.017, 0.17, 1.6, 12], "600 K": [0.012, 0.12, 1.2, 9.4], "900 K": [0.0089, 0.089, 0.87, 7.4]}, "third": {"300 K": [0.0034, 0.034, 0.33, 2.9], "600 K": [0.0032, 0.032, 0.32, 3.2], "900 K": [0.003, 0.03, 0.3, 2.9]}}, "fermi_level_above_the_conduction_band_bottom_eV": {"300 K": [-0.11, -0.05, 0.02, 0.13], "600 K": [-0.29, -0.17, -0.05, 0.1], "900 K": [-0.5, -0.33, -0.15, 0.06]}, "conductivity_mass_in_electron_masses": {"300 K": [1.5, 1.5, 1.6, 2.2], "600 K": [2.1, 2.1, 2.1, 2.6], "900 K": [2.7, 2.7, 2.8, 3.3]}, "seebeck_mass_in_electron_masses": {"300 K": [2.1, 2.1, 2.1, 3.1], "600 K": [2.5, 2.5, 2.6, 2.8], "900 K": [2.5, 2.5, 2.5, 2.4]}, "highest_power_factor_over_relaxation_time_1e10_W_per_m_K2_s": {"300 K": 10, "600 K": 21, "900 K": 24}, "doping_at_that_power_factor_per_cm3": {"300 K": 1e+21, "600 K": 7e+20, "900 K": 8e+20}, "seebeck_coefficient_at_that_power_factor_microvolt_per_K": {"300 K": -88, "600 K": -160, "900 K": -185}, "with_a_coefficient_of_at_least_100_microvolt_per_K": {"highest_power_factor_over_relaxation_time_1e10_W_per_m_K2_s": {"300 K": 9.7}, "doping_at_that_power_factor_per_cm3": {"300 K": 7e+20}, "seebeck_coefficient_at_that_power_factor_microvolt_per_K": {"300 K": -100}}, "gap_of_these_bands_eV": 3.08}, "ground_state": {"method": "r²SCAN+rVV10", "program": "dft", "energy_above_hull_meV_per_atom": 302, "magnetic_order": "none"}, "notes_on_the_results": {"notes": ["The bands have a gap of 3.08 eV, against a gap of 3.09 eV without spin–orbit coupling.", "Within 0.3 eV of their bottom, the conduction bands have minima at the zone-boundary point k = (0, 0.5, 0) (one valley). Here k is in the reciprocal axes of the conventional cell. Valleys with a barrier of under 15 meV between them count as one.", "The highest power factor is sought among the dopings of 10¹⁷ to 10²¹ per cm³ that give the coefficient the carriers' own sign, and leave the Fermi level within 0.5 eV of the gap. At 300 K it is still rising at one of those limits. At 300 K its coefficient is under 100 μV/K in size, so the carriers' own conduction of heat would leave a poor thermoelectric.", "The remaining notes are on the crystal's structure and ground state.", "Its volume ends 10% smaller than in the measured structure from which it began."]}, "run_times": {"this_property": ["r²SCAN single point (20 atoms, 48 k-points): 11 s on 4 vCPUs (AMD EPYC).", "r²SCAN single point (20 atoms, 240 k-points): 11 s on 16 vCPUs (AMD EPYC).", "r²SCAN single point with band energies, 2 runs (20 atoms, 48 k-points): 6 s (bands at 29 k-points) and 16 s (bands at 150 k-points) on 16 vCPUs.", "r²SCAN+SOC single point with band energies, 2 runs (20 atoms, 48 k-points): 27 s (bands at 122 k-points) and 49 s (bands at 313 k-points) on 16 vCPUs (AMD EPYC).", "BoltzTraP2, band interpolation and Boltzmann transport (20 atoms, 7 bands, 395 irreducible k-points): 4 s on 4 vCPUs (Intel Xeon).", "BoltzTraP2, band interpolation and search for valleys (20 atoms, 7 bands, 395 irreducible k-points): 2 s on 4 vCPUs (Intel Xeon).", "Together these used 30 vCPU-minutes."]}}